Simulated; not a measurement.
{"property": "core-level binding energies and their shifts (XPS)", "surface": "amorphous Al₂O₃ with 7.2 OH per nm²", "species": "EtOH (ethanol), adsorbed whole. Its O is bonded to 1 Al of the surface.", "structure_from": "r²SCAN+rVV10 in our DFT code relaxed it, after a search with a learned potential. It's the lowest structure found in which the adsorbate stays whole, and its reactions, which may lead lower, weren't searched for. In that functional it lies at -1.16 eV from the clean slab and the free adsorbate.", "series": ["Core levels after adsorption of water and the alcohols, ROH, on amorphous Al₂O₃ with 7.2 OH per nm², changing the group R", "Core levels after adsorption of ethyl compounds, EtX, on amorphous Al₂O₃ with 7.2 OH per nm², changing the head group X", "Core levels after adsorption of EtOH on hydroxylated amorphous oxides, changing the oxide", "Core levels after adsorption of EtOH on hydroxylated Al₂O₃, changing its form and face", "Core levels after adsorption of EtOH on amorphous Al₂O₃, changing how the surface is ended"], "slab": "The slab was cut from a glass that the learned potential PET-MAD-S 1.6 quenched from the melt, and that r²SCAN+rVV10 relaxed to zero stress. Its lower part is held, and carries three split water molecules. That potential placed the water, and annealed the slab, and r²SCAN+rVV10 then chose among several forms. Here its cell has 36 Al, 62 O, 20 H and 2 C in all, on 1.11 nm², which makes 0.90 of the added species per nm². This is one patch of 1.1 nm² of one glass, whose sites differ from each other and from other patches'. The clean face is metastable, as a rearranged form of a slab of 111 atoms lies about 1.0 eV lower in r²SCAN+rVV10.", "definition": "A binding energy is the energy that takes one electron out of that atom's core shell, with the other electrons relaxed and the nuclei held, as in the main line of an X-ray photoelectron spectrum (XPS). It counts from the clean face's vacuum level, with the substrate's own lines held where they are on the clean face, as spectra are aligned in practice. A measured spectrum counts from the sample's Fermi level, and so lies several eV lower, so it's the distances between the lines here, the substrate's included, that compare with one. A shift is this line less the other, so that a positive one is a higher binding energy. Its initial-state part is the change in the depth of the shell's Kohn–Sham level without a hole, and its final-state part is the rest, which is negative where the hole is better screened. Satellites, multiplets and vibrations are left out.", "method": "Plane-wave PAW DFT in VASP 6.6.1, in r²SCAN, HSE06 and PBEsol, all on that one structure, with a cutoff of 450 eV, real-space projectors, Gaussian smearing of 0.05 eV, the Γ point, and the Coulomb kernel cut off across the vacuum. The PAW files are Al_GW, O, H and C. Each energy is the difference of two self-consistent total energies, with and without the hole (ΔSCF). The hole is spherical and has no spin, and the rest of the core is frozen. The runs have no spin. The electron leaves the slab. Our own classical correction turns the thin slab, with a hole in every cell, into a thick solid with one hole. It treats the hole as a charge in a layered dielectric (after Komsa and Pasquarello, Phys. Rev. Lett. 110, 095505, 2013), whose permittivity is the slab's own answer to a field in r²SCAN. With a hole the bands' fillings are held, with few or no empty bands, so VASP's warnings of too few bands and of their order are expected. The energy is minimised until a step gains under 3 meV, or for at most 16 steps (twice, if those still gain over 30), in PBEsol from the ground state's orbitals, and then in each other functional from the last one's. That aims at the state which grows out of the ground state, though where the hole pulls an empty level down, electrons can drift into it. Charges are Bader's, from critic2, and count the hole's own. They're only a rough guide to a shift, since a hole makes its atom's basin swell, and the border between two atoms of one element moves easily. So a species' gain of Bader electrons overstates what the hole draws from the slab, most of all where its atom is bonded to the surface. A bond here is a distance within about 0.4 Å of the sum of two covalent radii.", "scale": "The calculation gives only differences, so each functional is made to match one measured line of each element, which no shift depends on: O 1s at 539.9 eV in H2O gas (as given by Ozaki et al., 2016); C 1s at 290.84 eV in CH4 gas (as given by Wang and Chong, 2025); Al 2p3/2 at 72.7 eV from the Fermi level in aluminium (as given by Preobrajenski et al., 2021), with HSE06 made to match r²SCAN on AlCl3 gas instead. ", "known_errors": "Our lab check was on OH, water and small molecules on oxides, half of them on TiO₂. r²SCAN missed 14 measured shifts between two lines of one element in one sample by 0.30 eV on average, or 11% of their mean size (HSE06 by 0.31 eV and PBEsol by 0.29 eV), and by 1.1 at most, and had the right sign in 14 of the 14 of 0.2 eV or more. It missed 4 distances between lines of unlike elements by 0.34 eV on average, or 0.16% (HSE06 by 0.26 eV and PBEsol by 0.53 eV), and by 0.5 at most. That met our own marks. The scale of Al is set in a metallic crystal, and carries over to other materials less well. On such scales r²SCAN's binding energies of gases were off from measurements by -0.1 to +0.1 eV for Sn, -1.2 to -0.3 eV for Ti, -1.1 to -0.3 eV for Cr, +0.3 to +0.4 eV for Fe and +0.2 to +0.9 eV for Co (at most 0.3%), and no other element was tested. A distance between such a line and another element's has that error too, and shifts between like compounds should be surer. On the molecules by which we chose the PAW files, r²SCAN's shifts differed on average from those of all-electron PySCF, whose whole core relaxes, by 0.03 eV for O (2%; 8 molecules; 0.05 eV in the final-state part alone), 0.05 eV for C (1%; 10 molecules; 0.03 eV in the final-state part alone) and 0.15 eV for Al (6%; 6 molecules; 0.09 eV in the final-state part alone). In tests on a few insulators and semiconductors, a line moved by 0.03 eV on average and 0.16 at most with the holes twice as far apart, at the same coverage (21 holes, in PBEsol); by 0.03 eV on average and 0.10 at most with a thicker slab (9 holes, in PBEsol); by 0.01 eV on average and 0.08 at most with a finer k-mesh (15 holes, in PBEsol); by 0.03 eV on average and 0.13 at most with a cutoff of 600 eV and exact projectors (9 holes, in r²SCAN). Between our thin slabs of one compound, the distance of the substrate's own lines from each other varies by up to about 0.4 eV (0.7 in SrTiO₃). No shift of a surface species from a free molecule was checked against measurements, and such a one also has the error of the face's vacuum level. The lines are for this coverage, and include the field of the species in the other cells. In three PBEsol tests outside metals, a quarter of the coverage moved a line by 0.14 to 0.37 eV, or 14 to 27% of the species' change to the vacuum level. A line also depends on its structure: bonds 0.02 Å shorter moved one molecule's Hf 4f by 0.22 eV.", "substrate": {"about": "Its own lines are of a hole on one atom near the clean slab's middle, which is only 5 Å under its outermost atoms, moved by their initial-state shifts to the mean of that element's atoms there.", "binding_energy_eV": {"Al 2p3/2": {"r²SCAN": 79.2, "HSE06": 79.16, "PBEsol": 78.93}, "O 1s": {"r²SCAN": 536.03, "HSE06": 535.99, "PBEsol": 536.04}}, "standard_deviation_of_those_atoms'_levels_in_r²SCAN_eV": {"Al": 0.38, "O": 0.44}, "electronic_permittivity_in_the_slab's_middle_in_r²SCAN": 2.8, "change_of_the_vacuum_level_from_the_clean_face's_in_r²SCAN_eV": -0.73}, "lines": [{"line": "O 1s", "atom": "O1", "which_is": "O in EtOH, bonded to H and C, and to Al of the surface", "atoms_like_it_with_itself": 1, "bond_lengths_ang": {"H": [0.97], "C": [1.45], "surface Al": [1.97]}, "height_over_the_clean_face's_outermost_heavy_atom_ang": -0.1, "binding_energy_eV": {"r²SCAN": 539.71, "HSE06": 539.73, "PBEsol": 539.66}, "shifts": [{"from": "the substrate's own line", "eV": {"r²SCAN": 3.68, "HSE06": 3.74, "PBEsol": 3.62}, "initial-state_part_in_r²SCAN_eV": 2.75, "final-state_part_in_r²SCAN_eV": 0.93}, {"from": "free EtOH's O bonded to H and C", "eV": {"r²SCAN": 0.95, "HSE06": 0.97, "PBEsol": 0.83}, "initial-state_part_in_r²SCAN_eV": 2.24, "final-state_part_in_r²SCAN_eV": -1.29}], "in_r²SCAN": {"bader_charge_without_and_with_the_hole_e": [-1.29, null], "species'_gain_of_bader_electrons_with_the_hole": 0.12, "correction_for_the_hole's_images_already_included_eV": 2.98}}, {"line": "C 1s", "atom": "C2", "which_is": "C in EtOH, bonded to 2 H, O and C", "atoms_like_it_with_itself": 1, "bond_lengths_ang": {"H": [1.09, 1.09], "O": [1.45], "C": [1.51]}, "height_over_the_clean_face's_outermost_heavy_atom_ang": 1.0, "binding_energy_eV": {"r²SCAN": 292.65, "HSE06": 292.74, "PBEsol": 292.55}, "shifts": [{"from": "free EtOH's C bonded to 2 H, O and C", "eV": {"r²SCAN": 0.31, "HSE06": 0.36, "PBEsol": 0.19}, "initial-state_part_in_r²SCAN_eV": 1.27, "final-state_part_in_r²SCAN_eV": -0.96}], "in_r²SCAN": {"bader_charge_without_and_with_the_hole_e": [0.42, -0.6], "species'_gain_of_bader_electrons_with_the_hole": 0.11, "correction_for_the_hole's_images_already_included_eV": 3.11}}, {"line": "C 1s", "atom": "C3", "which_is": "C in EtOH, bonded to 3 H and C", "atoms_like_it_with_itself": 1, "bond_lengths_ang": {"H": [1.09, 1.09, 1.09], "C": [1.51]}, "height_over_the_clean_face's_outermost_heavy_atom_ang": 0.9, "binding_energy_eV": {"r²SCAN": 290.67, "HSE06": 290.71, "PBEsol": 290.6}, "shifts": [{"from": "free EtOH's C bonded to 3 H and C", "eV": {"r²SCAN": -0.07, "HSE06": -0.04, "PBEsol": -0.17}, "initial-state_part_in_r²SCAN_eV": 0.89, "final-state_part_in_r²SCAN_eV": -0.96}], "in_r²SCAN": {"bader_charge_without_and_with_the_hole_e": [0.0, -1.09], "species'_gain_of_bader_electrons_with_the_hole": 0.07, "correction_for_the_hole's_images_already_included_eV": 3.13}}, {"line": "Al 2p3/2", "atom": "Al4", "which_is": "surface Al bonded to 5 O, and to O of the species", "atoms_like_it_with_itself": 1, "bond_lengths_ang": {"O": [1.82, 1.87, 1.9, 1.96, 2.08], "species O": [1.97]}, "height_over_the_clean_face's_outermost_heavy_atom_ang": -2.0, "binding_energy_eV": {"r²SCAN": 80.0, "HSE06": 79.97, "PBEsol": 79.7}, "shifts": [{"from": "the substrate's own line", "eV": {"r²SCAN": 0.8, "HSE06": 0.82, "PBEsol": 0.77}, "initial-state_part_in_r²SCAN_eV": 0.64, "final-state_part_in_r²SCAN_eV": 0.16}], "in_r²SCAN": {"bader_charge_without_and_with_the_hole_e": [2.52, 2.97], "correction_for_the_hole's_images_already_included_eV": 2.73}}], "agreement_of_the_functionals": {"shifts_whose_sign_they_agree_on": 4, "shifts_whose_sign_they_disagree_on": 0, "other_shifts_within_0.1_eV_of_zero_in_one_or_more": 1, "their_mean_span": "0.12 eV, or 10% of the shifts' mean size"}, "clean_face's_top_atoms'_binding_energies_in_r²SCAN_eV": ["O bonded to H and 2 Al, 1.3 Å deep: 537.32", "O bonded to H and 2 Al, 2.4 Å deep: 537.54", "Al bonded to 5 O, 1.4 Å deep: 79.40", "Al bonded to 5 O, 3.2 Å deep: 79.84", "O bonded to H and Al, 0.0 Å deep: 536.31", "O bonded to H and Al, 0.5 Å deep: 537.19", "O bonded to H and 3 Al, 2.9 Å deep: 537.35", "Al bonded to 6 O, 2.8 Å deep: 79.67", "O bonded to 3 Al, 2.8 Å deep: 535.97", "O bonded to 3 Al, 2.8 Å deep: 536.76", "Al bonded to 4 O, 3.0 Å deep: 79.31", "O bonded to 2 Al, 2.5 Å deep: 535.84"], "structure": {"about": "In Å, with z along the outward normal. The atoms with lines are numbered, and the rest of the species and the slab's nearest atoms follow.", "cell_ang": [[10.363, 0.0, 0.0], [-0.074, 10.699, 0.0], [0.0, 0.0, 24.0]], "atoms": ["O1 0.00 0.00 0.00", "C2 0.05 0.93 1.11", "C3 -1.02 1.99 1.01", "Al4 0.71 0.16 -1.84", "H -2.01 1.53 1.02", "H -0.91 2.56 0.09", "H -0.95 2.67 1.86", "H 1.06 1.35 1.07", "H -0.03 0.34 2.03", "H -0.87 -0.41 -0.07", "O 1.75 -1.33 -1.80", "O 2.02 1.34 -1.23", "O -0.90 -0.77 -2.27", "O -0.43 1.69 -2.34", "O 1.69 0.48 -3.64", "H 1.76 2.21 -0.86", "H -4.09 2.44 0.10", "Al -1.76 0.68 -2.86", "Al 2.70 -1.10 -3.36", "Al 3.04 1.55 -2.75", "O 1.58 3.98 -0.36", "O -3.91 3.16 -0.49", "Al -0.88 -2.12 -3.41", "H 2.16 4.27 0.35", "O -0.29 4.52 -2.39", "Al 0.16 3.02 -3.30", "H -3.03 4.63 -1.31", "O 0.75 -2.34 -3.99", "O 4.00 0.03 -2.65", "H 0.09 -3.71 -0.13", "O 1.91 3.18 -3.21", "Al 2.28 -2.96 -1.31"]}, "run_times": ["the ground state of a slab in VASP, in PBEsol and then r²SCAN and then HSE06, with its answer to a field (120 atoms): 658 s on 16 vCPUs (Intel Xeon).", "a core hole of a slab in VASP, in PBEsol and then r²SCAN and then HSE06, 4 runs (120 atoms): 329 to 413 s each on 16 vCPUs (AMD EPYC)."]}